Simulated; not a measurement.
{"formula": "Ba4Zr3TiO12", "space_group": "P4/mmm", "property": "Bader charges", "method": {"name": "r²SCAN, with Bader's analysis of the density", "program": "our DFT code", "known_error": "In our tests on over 100 crystals, our DFT code's and VASP's mean charges of an element differed by 0.01 e in the median, and by about 0.3 e at most, in perchlorates, where our DFT code's match a calculation with all the electrons."}, "notes": ["Sites are numbered by element in the order of the structure's list, and are given only where an element's atoms differ by 0.05 e or more.", "A Bader charge is not an oxidation state: in a salt it's usually smaller, and in an alloy it also counts how the atoms share the space.", "Our own script averages the atoms' charges, and gives any maximum of the density on a bond between two like atoms of a non-metal or metalloid to those atoms.", "The remaining notes are on the crystal's structure and ground state.", "The gap in r²SCAN is typically 20 to 30% too narrow, by our tests."], "structure": {"cell": {"a": 4.165, "c": 16.566}, "sites": [["Ba", "2g", 0, 0, 0.1278], ["Ba", "2g", 0, 0, 0.3831], ["Zr", "1c", 0.5, 0.5, 0], ["Zr", "2h", 0.5, 0.5, 0.2546], ["Ti", "1d", 0.5, 0.5, 0.5], ["O", "2e", 0, 0.5, 0.5], ["O", "2f", 0, 0.5, 0], ["O", "2h", 0.5, 0.5, 0.1276], ["O", "2h", 0.5, 0.5, 0.3836], ["O", "4i", 0, 0.5, 0.2544]], "relaxed_in": "r²SCAN", "starting_structure": "a calculated one from the Materials Project"}, "values": {"mean_charges_e": {"Ba": 1.58, "Zr": 2.64, "Ti": 2.32, "O": -1.38}, "charges_of_unlike_sites_e": {"O1": -1.33, "O2": -1.4, "O3": -1.41, "O4": -1.34, "O5": -1.4}, "mean_basin_volumes_Å3": {"Ba": 22.0, "Zr": 9.8, "Ti": 7.2, "O": 13.6}}, "ground_state": {"method": "r²SCAN", "program": "our DFT code", "energy_above_hull_meV_per_atom": 12, "magnetic_order": "none"}, "run_times": {"this_property": ["Our DFT code, r²SCAN single point with Bader charges (20 atoms, 243 k-points): 19 s on 4 vCPUs (AMD EPYC)."]}}